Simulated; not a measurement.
{"formula": "ZrAu2", "space_group": "I4/mmm", "property": "magnetic moments under pressure", "method": {"name": "r²SCAN, from cells of slightly less and more volume with the shape and atoms relaxed, at 0 K", "program": "dft", "known_error": "In our tests of r²SCAN on three strongly magnetic metals, the net moment's fall with pressure was within 12% of the measured one in two of them, but three times too small in YFe₂, and in 29 crystals whose d ln m/d ln V was 1 or more, another meta-GGA found no magnetic order in half, and typically differed by a factor of two in the rest."}, "notes": ["The values leave out spin–orbit coupling."], "caution": "Some of these results are doubtful; see the notes after them.", "structure": {"cell": {"a": 3.572, "c": 8.819}, "sites": [["Zr", "2a", 0, 0, 0], ["Au", "4e", 0, 0, 0.3317]], "relaxed_in": "r²SCAN", "starting_structure": "a calculated one from the Materials Project"}, "values": {"log_moment_slope_with_log_volume": 0.85, "hydrostatic_bulk_modulus_GPa": 157}, "ground_state": {"method": "r²SCAN", "program": "dft", "energy_above_hull_meV_per_atom": 0, "magnetic_order": "antiferromagnetic", "kind_of_order_is_decided_in_this_method": false}, "notes_on_the_results": {"notes": ["With 2% less and more volume (steps of 0.02 in ln V), and the shape and atoms relaxed, in the same magnetic order, the pressure changes by +3.29 and −2.98 GPa, which is a bulk modulus of 157 GPa. Each 1% of volume changes a by 0.38% and c by 0.24%.", "The integral of the spin density's size, which is 0.14 μB per atom, changes by −1.68% when squeezed and by +1.74% when stretched, so d ln m/d ln V is 0.85.", "In this method a strain lowers the structure's energy, so it is mechanically unstable, and these results are for it with its symmetry kept.", "The remaining notes are on the crystal's structure and ground state.", "The magnetic order is undecided, since the lowest states are too close to rank with confidence. DFT often gives a metal weak moments that the real one lacks, so this one's may not be real."]}, "run_times": {"this_property": ["r²SCAN relaxation in a fixed cell, 5 runs (6 atoms, 768 k-points, spin-polarised): from 8 s (1 step) to 11 s (3 steps) on 16 vCPUs (AMD EPYC), summing to 49 s."]}}